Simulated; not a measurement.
{"formula": "Pd3Au2B", "space_group": "Immm", "property": "orbital make-up of the electronic states", "method": {"name": "r²SCAN, with Löwdin's projections of the states", "program": "our DFT code", "known_error": "In our tests on 61 crystals, our DFT code and VASP agreed within 0.05 eV on a centre and 1 point on a share nine times in ten, but another choice of orbitals often changes a share by 10 to 60% of itself, and typically moves a centre by 0.1 eV, or by 0.3 for an early metal's d and 0.7 for a metal's p."}, "notes": ["Our DFT code projects the states on free atoms' orbitals, made orthogonal by Löwdin's method, and our own script averages over energy, so counts and shares are approximate.", "A shell's centre is the mean energy of the middle 80% of its filled states, over all its element's atoms, and its marks are the means around their 10% and 90% points. Its count includes its share of the bonds, so a formally empty shell has one too.", "Energies are from the Fermi level, and states are counted down to −12 eV, or −17 for B 2p. A shell may have gaps between its marks, so its centre is a mean and needn't be a level. Weight in a distant band can pull a mark far out, and the centre too.", "Densities of states are of both spins, and are converged to about 5%, except beside narrow peaks and in dips. Those at the Fermi level are averaged over about 0.1 eV, so beside a steep edge they take in its tail.", "These states are calculated without spin–orbit coupling, which would split Au 5d."], "caution": "Some of these results are doubtful; see the notes after them.", "structure": {"cell": {"a": 2.957, "b": 4.215, "c": 14.227}, "sites": [["Pd", "2a", 0, 0, 0], ["Pd", "4i", 0, 0, 0.3974], ["Au", "4i", 0, 0, 0.2], ["B", "2d", 0.5, 0, 0.5]], "relaxed_in": "r²SCAN", "starting_structure": "a calculated one from the Alexandria database"}, "values": {"filled_shells": {"Pd 4d": {"electrons_per_atom": 9.2, "centre_eV": -3.28, "lower_mark_eV": -5.9, "upper_mark_eV": -1.4}, "Au 5d": {"electrons_per_atom": 9.8, "centre_eV": -4.06, "lower_mark_eV": -5.8, "upper_mark_eV": -2.0}, "B 2p": {"electrons_per_atom": 2.2, "centre_eV": -5.31, "lower_mark_eV": -6.8, "upper_mark_eV": -1.9}}, "states_at_the_fermi_level_per_eV_per_atom": 0.3, "mean_states_per_eV_per_atom_in_ranges_from_the_fermi_level": {"−1.5 to 0 eV": 0.56, "−0.3 to 0 eV": 0.28, "0 to 0.3 eV": 0.3, "0 to 1.5 eV": 0.3}, "shares_at_the_fermi_level_percent": {"Pd 4d": 35, "B 2p": 13, "Au 5d": 11, "the rest": 40}, "states_at_the_fermi_level_per_eV_per_atom_of_its_element": {"Pd 4d": 0.21, "Au 5d": 0.099, "B 2p": 0.24}}, "ground_state": {"method": "r²SCAN", "program": "our DFT code", "energy_above_hull_meV_per_atom": 23, "magnetic_order": "none"}, "notes_on_the_results": {"notes": ["Within 1.5 eV of the Fermi level the density of states, per eV and atom and averaged over about 0.1 eV, is highest (1.77) at the lower end of that range. Within 1.5 eV of the Fermi level it is lowest (0.26) at −0.30 eV.", "The rest of the states lies in shells that aren't named, such as most elements' outer s, or in no orbital, as between the atoms. At the Fermi level it is so large that the named shells are a poor description. Most metals' empty p shells aren't projected on, so their neighbours' counts and shares take in part of that weight."]}, "run_times": {"this_property": ["Our DFT code, r²SCAN single point with density of states (6 atoms, 12×12×12 k-mesh, 23×23×23 k-mesh for the density of states): 38 s on 16 vCPUs (AMD EPYC)."]}}